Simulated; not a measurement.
{"formula": "Mg3Pd2Au", "space_group": "P4/mmm", "property": "orbital make-up of the electronic states", "method": {"name": "r²SCAN, with Löwdin's projections of the states", "program": "our DFT code", "known_error": "In our tests on 61 crystals, our DFT code and VASP agreed within 0.05 eV on a centre and 1 point on a share nine times in ten, but another choice of orbitals often changes a share by 10 to 60% of itself, and typically moves a centre by 0.1 eV, or by 0.3 for an early metal's d and 0.7 for a metal's p."}, "notes": ["Our DFT code projects the states on free atoms' orbitals, made orthogonal by Löwdin's method, and our own script averages over energy, so counts and shares are approximate.", "A shell's centre is the mean energy of the middle 80% of its filled states, over all its element's atoms, and its marks are the means around their 10% and 90% points. Its count includes its share of the bonds, so a formally empty shell has one too.", "Energies are from the Fermi level, and states are counted down to −12 eV. A shell may have gaps between its marks, so its centre is a mean and needn't be a level. Weight in a distant band can pull a mark far out, and the centre too.", "Densities of states are of both spins, and are converged to about 5%, except beside narrow peaks and in dips. Those at the Fermi level are averaged over about 0.1 eV, so beside a steep edge they take in its tail.", "These states are calculated without spin–orbit coupling, which would split Au 5d."], "caution": "Some of these results are doubtful; see the notes after them.", "structure": {"cell": {"a": 3.158, "c": 9.809}, "sites": [["Mg", "1a", 0, 0, 0], ["Mg", "2g", 0, 0, 0.3242], ["Pd", "2h", 0.5, 0.5, 0.1627], ["Au", "1d", 0.5, 0.5, 0.5]], "relaxed_in": "r²SCAN", "starting_structure": "a calculated one from the Alexandria database"}, "values": {"filled_shells": {"Pd 4d": {"electrons_per_atom": 9.7, "centre_eV": -3.17, "lower_mark_eV": -4.4, "upper_mark_eV": -2.1}, "Au 5d": {"electrons_per_atom": 9.8, "centre_eV": -5.16, "lower_mark_eV": -6.1, "upper_mark_eV": -3.8}}, "states_at_the_fermi_level_per_eV_per_atom": 0.33, "mean_states_per_eV_per_atom_in_ranges_from_the_fermi_level": {"−1.5 to 0 eV": 0.28, "−0.3 to 0 eV": 0.33, "0 to 0.3 eV": 0.34, "0 to 1.5 eV": 0.28}, "shares_at_the_fermi_level_percent": {"Pd 4d": 20, "Au 5d": 3, "the rest": 78}, "states_at_the_fermi_level_per_eV_per_atom_of_its_element": {"Pd 4d": 0.19, "Au 5d": 0.052}}, "ground_state": {"method": "r²SCAN", "program": "our DFT code", "energy_above_hull_meV_per_atom": 5, "magnetic_order": "none"}, "notes_on_the_results": {"notes": ["Within 1.5 eV of the Fermi level the density of states, per eV and atom and averaged over about 0.1 eV, is highest (0.35) at −0.10 eV. Within 1.5 eV of the Fermi level it is lowest (0.24) at −1.25 eV.", "The rest of the states lies in shells that aren't named, such as most elements' outer s, or in no orbital, as between the atoms. At the Fermi level it is so large that the named shells are a poor description. Most metals' empty p shells aren't projected on, so their neighbours' counts and shares take in part of that weight."]}, "run_times": {"this_property": ["Our DFT code, r²SCAN single point with density of states (6 atoms, 484 k-points, 3,087-point k-mesh for the density of states): 24 s on 4 vCPUs (AMD EPYC)."]}}